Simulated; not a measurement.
{"formula": "SnV2O7", "space_group": "Pa-3", "property": "electric field gradients and quadrupole couplings", "method": {"name": "r²SCAN", "program": "dft", "known_error": "In our tests on 74 crystals, 83 quadrupole couplings of various elements lay typically 10% from the measured ones, and within 25% four times in five, though small ones can be far off."}, "notes": ["The gradients are for atoms at rest. Vzz is the tensor's principal value of largest size. A coupling is the size of eQVzz/h, for the isotope's tabulated quadrupole moment Q (Stone, IAEA, INDC(NDS)-0833, 2021). A site's number counts its element's sites in the structure's order.", "Spin–orbit coupling is left out, which can move the gradients at and beside Sn. In our tests it moved some heavy elements' by next to nothing, and Bi's in Bi₂Se₃ by over half.", "The remaining notes are on the crystal's structure and ground state.", "In our tests on thirteen oxides of pentavalent V, the gap in r²SCAN was from 13% narrower than the measured one to 30% wider, and more often wider."], "structure": {"cell": {"a": 8.77}, "sites": [["Sn", "4a", 0, 0, 0], ["V", "8c", 0.3839, 0.3839, 0.3839], ["O", "4b", 0.5, 0.5, 0.5], ["O", "24d", 0.0616, 0.7011, 0.4033]], "relaxed_in": "r²SCAN", "starting_structure": "a calculated one from the Materials Project"}, "values": {"sites": {"Sn": {"Vzz_1e21_V_per_m2": -0.39, "asymmetry": 0.0}, "V": {"Vzz_1e21_V_per_m2": 2.64, "asymmetry": 0.0, "Vzz_axis": "along ⟨111⟩ (towards a neighbouring O)", "isotope": "51V", "quadrupole_coupling_size_MHz": 3.32, "highest_NQR_line_MHz": 0.712}, "O1": {"Vzz_1e21_V_per_m2": 4.74, "asymmetry": 0.0, "isotope": "17O", "quadrupole_coupling_size_MHz": 2.93, "highest_NQR_line_MHz": 0.88}, "O2": {"Vzz_1e21_V_per_m2": 6.74, "asymmetry": 0.34, "isotope": "17O", "quadrupole_coupling_size_MHz": 4.17, "highest_NQR_line_MHz": 1.23}}}, "ground_state": {"method": "r²SCAN", "program": "dft", "energy_above_hull_meV_per_atom": 0, "magnetic_order": "none"}, "notes_on_the_results": {"notes": ["Among the atoms of V, Vzz lies along 4 different directions.", "By Löwdin's projections, V's d orbitals hold 3.22 electrons, and dxy + dx²−y² − (dxz + dyz)/2 − dz² is +0.11, with z along the axis of Vzz. These counts move charge from anions to cations, so they compare only between sites with like neighbours, and to about 0.03 electron. A positive imbalance makes Vzz more positive, but uneven p orbitals, which aren't counted, often outweigh it."]}, "run_times": {"this_property": ["r²SCAN single point with electric field gradients (40 atoms, 54 k-points): 29 s on 4 vCPUs (AMD EPYC).", "r²SCAN single point (40 atoms, 54 k-points): 35 s on 4 vCPUs (AMD EPYC).", "Together these used 4.3 vCPU-minutes."]}}